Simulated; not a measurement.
{"formula": "Mg6PtAg", "space_group": "R-3m", "property": "optical response and colour of a metal", "method": {"name": "r²SCAN", "program": "dft", "known_error": "In our tests on 21 metals, its reflectance near 633 nm missed the measured one by 4 percentage points in the median, but by 19 to 28 in copper, TiN and AuAl₂, and in an earlier test by 38 in VN."}, "notes": ["The spectrum is that of independent particles, without local fields or spin–orbit coupling. The free electrons' damping isn't calculated, but taken as 0.1 eV. The transitions between bands are smeared by 0.1 eV, and their lifetimes, which would smooth peaks and dips, are left out.", "A reflectance is a flat surface's at normal incidence, and the colour is that of its mirror reflection in daylight. They and ε are means over polarisations. The film is free-standing and has that mean ε, and the sunlight is AM1.5G. The sphere is far smaller than the wavelength, and a value for a range is a mean over photon energy.", "The lowest plasmon is taken as the first energy at which ε₁ rises through zero with an ε₂ under 2, or under 5 if that zero is sharp. The strongest peak of energy loss can lie far higher. Over 8 eV ε₁ often grazes zero, so the plasmon can be many eV wide, and another zero could have counted. Its energy hasn't been tested against measurement."], "values": {"unscreened_plasma_energy_of_free_electrons_eV": 6.99, "least_unscreened_plasma_energy_over_polarisations_eV": 6.83, "polarisation_of_plasmon_and_onset": "none, as they are those of the mean ε", "lowest_plasmon_eV": 12.04, "interband_onset_eV": null, "reflectance_percent": {"450 nm": 73, "550 nm": 74, "633 nm": 65, "650 nm": 64}, "permittivity_at_633_nm": {"ε1": -9.4, "ε2": 27}, "interband_ε2": {"0.5 eV": 56, "0.75 eV": 24, "1 eV": 9.8, "1.25 eV": 9.5, "1.5 eV": 14, "2 eV": 26, "3 eV": 7.1, "5 eV": 2.8}, "plasmonic_quality_−ε1/ε2_at_633_nm": 0.35, "colour_CIELAB": {"L*": 88, "a*": -5, "b*": 0, "C*": 5}, "sunlight_absorbed_by_an_opaque_piece_percent": 27, "daylight_through_a_10_nm_film_percent": 18, "width_of_hyperbolic_range_eV": 0.0, "absorption_of_a_small_sphere_in_water_um2_per_um3": {"400 to 700 nm": 15, "700 to 1350 nm": 5.5}, "mean_interband_ε2_from_800_to_2500_nm": 18}, "structure": {"cell": {"a": 4.696, "c": 23.092}, "sites": [["Mg", "6c", 0, 0, 0.1221], ["Mg", "6c", 0, 0, 0.2513], ["Mg", "6c", 0, 0, 0.3723], ["Pt", "3a", 0, 0, 0], ["Ag", "3b", 0, 0, 0.5]], "relaxed_in": "r²SCAN", "starting_structure": "a calculated one from the Alexandria database"}, "ground_state": {"method": "r²SCAN", "program": "dft", "energy_above_hull_meV_per_atom": 70, "magnetic_order": "none"}, "notes_on_the_results": {"notes": ["The free electrons' plasma energy is 6.99 eV (7.1 across c and 6.8 along c). With the transitions between bands, the lowest plasmon lies at 12.04 eV, where the mean ε₁ rises through zero and ε₂, with the free electrons' part, is 0.66.", "Up to 8 eV, the mean ε₂ of the transitions between bands has a local peak of 26 at 2.0 eV. It is already over 1 at 0.3 eV, the lowest energy that is looked at, so no onset is given. A clear window, in which it stays under 1 just above the plasmon, is looked for only where the plasmon lies under 5 eV.", "At 633 nm, depending on the polarisation, it reflects 66% across c and 63% along c, a contrast of 3 points.", "Between 0.5 and 5 eV, a small sphere of it in water absorbs with its most prominent peak at 1.52 eV, where its cross-section for each volume is 10 μm² per μm³ and ε is −4.1 + 14i for the polarisation that absorbs most. By 5 eV that cross-section has risen further, to 181. The sphere's plasmon needs ε₁ near −3.5 and a small ε₂.", "From 1.62 eV to 1.72 eV, ε₁ is negative for one polarisation and positive for another. But to count as hyperbolic it has to be larger in size than ε₂ in both, and no such range is 0.05 eV wide. Within that stretch it comes nearest at 1.68 eV, where ε is −3.1 + 22i across c and 0.80 + 22i along c."]}, "run_times": {"this_property": ["r²SCAN single point with independent-particle optics (8 atoms, 500 k-points, 99 bands, k·p interpolation between the k-points): 36 s on 4 vCPUs (AMD EPYC)."]}}